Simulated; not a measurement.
{"what": "The passage of one Pd atom through monolayer 1H-MoS₂ with one S vacancy in the upper face, at 6% biaxial tension.", "series": ["Metals through monolayer 1H-MoS₂ with one S vacancy in the upper face, at 6% biaxial tension (the metal changes)", "Pd through monolayer 1H-MoS₂ with one S vacancy in the upper face, under biaxial tension (the strain changes)"], "method": "Plane-wave PAW DFT in our DFT code, with a smooth cutoff about 450 eV, Gaussian smearing of 0.01 eV, a dipole correction and a search for lower electronic states at each minimum and top. Structures, and every value that names no other method, are from r²SCAN+rVV10 on Γ alone, at its own lattice constant. The values of HSE06+rVV10, rev-vdW-DF2, RPBE are single points at those structures, and not their own minima or saddles. HSE06's rVV10 has our DFT code's own fitted damping. RPBE has no dispersion. Each value under energies includes the change that r²SCAN+rVV10 gave on a Γ-centred 3×3 k-mesh. The periodic cell is neutral, with one guest, and the sheet free-standing, with no substrate, metal film or field. Energies are static, with no zero-point or thermal terms, and with collinear spin and no spin–orbit coupling.", "search": "The learned potential PET-MAD-S 1.6 proposed the structures: it dropped the atom on up to ten spots of each face (or of one, where they're alike) and put it at 16 random places in the sheet, all within 2.5 Å of the defect's middle, and relaxed 14 ways through, of which 1 had its minima relaxed in DFT. The minima and tops given here were then relaxed in r²SCAN+rVV10, with every atom free and the cell fixed, the tops by a climbing elastic band. The atom was also dropped into the widest channel in r²SCAN+rVV10 itself. The path is the lowest over all those hops, which may be joined through copies by symmetry. Hops that looked far lower than the highest weren't climbed. No path was tried on which the atom stays behind in place of one of the sheet's, so a lower route may exist.", "lab_check": "The barriers are unchecked, as we found no measured one for a metal's passage through a known opening. Against related measurements, mostly on supported sheets or bulk crystals, r²SCAN+rVV10 missed two of our marks. Taking a top under the free atom's energy plus 0.3 eV as passable, it gave 4 of 5 reported outcomes (3 of them inferred with DFT's help), but not the only one that was blocked, Au at bilayer silica. For K on graphene it gave a binding 46% (0.46 eV) stronger, and a height just over 7% lower, than those on graphite, against marks of 25% and 7%. It met our marks on 6 bond lengths in graphene's holes (1.2% off on average; 4 are EXAFS fits of N-doped carbon powders) and on adatoms' sites and magnetism (5 of 6 right, but not Co's site).", "known_errors": "The search can miss a lower path or minimum. A second one, with other random starts and twice the effort, moved 5 of 58 random cases' barriers by over 0.1 eV: one down by 0.4 eV (53%), and four up by 8 to 14%. Another learned potential led DFT to a barrier over 0.1 eV lower in 2 of 27 (by 4 to 5%), and to such a deeper minimum in 1 of 28 (by 7% of its binding). Cells about twice as large moved 10 barriers by 0.05 eV on average (1.5% of their mean, but 45% of the smallest), and their binding energies by up to 7%, though the cases that depend most on the k-mesh weren't among them. In 4 cases VASP, on the same structures, differed by up to 0.02 eV in the barrier (at most 8%) and up to 0.13 eV in the binding energy (29% of that one).", "definitions": "A minimum counts if the guest has pulled none of the sheet's atoms from its place and lies within 3.3 Å of the defect's axis, or else only where no other was found. A landing is the lowest such one that an atom dropped from that side relaxed into, which can lie within the sheet, or at which the proposed paths stopped at over 2.1 Å from the middle on that side, if the way from there has the same top. A barrier is the path's top over that landing, so it leaves out the energy to get away again afterwards. The binding energy is the free atom's and the empty sheet's, less that of the deepest minimum that counts, which needn't lie on the path. A height is over the sheet's middle plane, as that lies about the atom. The solid metal is fcc Pd.", "empty_sheet": {"cell": "Mo27S53", "unstrained_lattice_constant_A": 3.172, "faces_are_alike": false, "widest_straight_channel_radius_to_the_nuclei_A": 1.95, "cell_moment_muB": {"r²SCAN+rVV10": 2.0, "HSE06+rVV10": 2.0, "rev-vdW-DF2": 2.0, "RPBE": 2.0}, "highest_filled_and_lowest_empty_level_from_the_upper_vacuum_eV": {"r²SCAN+rVV10": [-5.76, -5.29], "HSE06+rVV10": [-6.08, -5.24]}, "about": "This is the lowest form that was found from starts near the plain cut. One whose atoms have hopped to other sites could be lower.", "largest_move_as_the_opening_relaxed_A": 0.72}, "free_atom_moment_muB": {"r²SCAN+rVV10": 0.0, "HSE06+rVV10": 0.0, "rev-vdW-DF2": 0.0, "RPBE": 0.0}, "outcome": "On the way from below the atom meets a trap, out of which it has to climb about 2.0 eV in r²SCAN+rVV10, more than the barrier from that side.", "energies": {"barrier_from_above_eV": {"r²SCAN+rVV10": 2.02, "HSE06+rVV10": 1.12, "rev-vdW-DF2": 2.39, "RPBE": 2.64}, "barrier_from_below_eV": {"r²SCAN+rVV10": 0.51, "HSE06+rVV10": 0.02, "rev-vdW-DF2": 0.5, "RPBE": 0.77}, "binding_energy_eV": {"r²SCAN+rVV10": 4.77, "HSE06+rVV10": 3.94, "rev-vdW-DF2": 4.81, "RPBE": 3.89}, "top_over_the_free_atom_eV": {"r²SCAN+rVV10": -2.75, "HSE06+rVV10": -2.83, "rev-vdW-DF2": -2.41, "RPBE": -1.25}, "deepest_minimum_over_the_solid_metal_eV": {"r²SCAN+rVV10": -0.33}, "top_over_the_solid_metal_eV": {"r²SCAN+rVV10": 1.69}, "deepest_minimum_over_an_adatom_on_the_perfect_sheet_eV": {"r²SCAN+rVV10": -1.77, "HSE06+rVV10": -1.45, "rev-vdW-DF2": -2.13, "RPBE": -2.02}, "top_over_an_adatom_on_the_perfect_sheet_eV": {"r²SCAN+rVV10": 0.25, "HSE06+rVV10": -0.34, "rev-vdW-DF2": 0.26, "RPBE": 0.62}}, "agreement": {"barrier_from_above": "The 4 functionals span 1.52 eV (75% of r²SCAN+rVV10's value), and agree on the sign.", "binding_energy": "The 4 functionals span 0.92 eV (19% of r²SCAN+rVV10's value), and agree on the sign.", "top_over_the_free_atom": "The 4 functionals span 1.58 eV (57% of r²SCAN+rVV10's value), and agree on the sign."}, "rates": {"about": "log₁₀ of the passages a second of an atom at the upper landing, by Arrhenius's law with an assumed, and not calculated, attempt frequency of 10¹³ per second. It leaves out getting away on the far side, and the atom's leaving by easier ways.", "at_100_C": {"r²SCAN+rVV10": -14.3, "HSE06+rVV10": -2.1, "rev-vdW-DF2": -19.3, "RPBE": -22.7, "spread_in_decades": 20.5}, "at_400_C": {"r²SCAN+rVV10": -2.1, "HSE06+rVV10": 4.6, "rev-vdW-DF2": -4.9, "RPBE": -6.8, "spread_in_decades": 11.4}}, "landing_from_above": {"height_A": 1.68, "nearest_neighbours_A": {"Mo": [2.66, 2.66, 2.66]}, "guest_hirshfeld_moment_muB": 0.0, "guest_bader_charge_e": -0.21, "largest_move_of_a_sheet_atom_A": 0.6, "cell_moment_muB": {"r²SCAN+rVV10": 0.0, "HSE06+rVV10": 0.0, "rev-vdW-DF2": 0.0, "RPBE": 0.0}, "highest_filled_and_lowest_empty_level_from_the_upper_vacuum_eV": {"r²SCAN+rVV10": [-5.66, -5.18], "HSE06+rVV10": [-5.97, -5.13]}}, "landing_from_below": {"height_A": -2.18, "nearest_neighbours_A": {"S": [2.29, 2.37, 2.37], "Mo": [2.85, 2.85, 3.09]}, "guest_hirshfeld_moment_muB": 0.01, "guest_bader_charge_e": 0.19, "largest_move_of_a_sheet_atom_A": 0.18, "cell_moment_muB": {"r²SCAN+rVV10": 2.0, "HSE06+rVV10": 2.0, "rev-vdW-DF2": 2.0, "RPBE": 2.0}, "highest_filled_and_lowest_empty_level_from_the_upper_vacuum_eV": {"r²SCAN+rVV10": [-5.8, -5.41], "HSE06+rVV10": [-6.14, -5.37]}}, "top_of_the_path": {"height_A": 0.55, "nearest_neighbours_A": {"S": [2.25, 2.38], "Mo": [2.6, 2.69, 2.71]}, "guest_hirshfeld_moment_muB": 0.01, "guest_bader_charge_e": -0.01, "sheet_bonds_opened": ["Mo–S from 2.34 to 4.23 Å"], "sheet_bonds_made": ["Mo–S from 3.96 to 2.55 Å", "Mo–S from 3.90 to 2.61 Å"], "largest_move_of_a_sheet_atom_A": 2.32, "cell_moment_muB": {"r²SCAN+rVV10": 0.0, "HSE06+rVV10": 0.0, "rev-vdW-DF2": 0.0, "RPBE": 0.0}, "highest_filled_and_lowest_empty_level_from_the_upper_vacuum_eV": {"r²SCAN+rVV10": [-5.85, -5.51], "HSE06+rVV10": [-6.18, -5.37]}, "energy_of_bending_the_sheet_alone_eV": 1.98}, "path": {"about": "From above to below, in r²SCAN+rVV10, without the finer mesh. Energies count from the landing from above, and the images' include the smearing's entropy.", "steps": [{"minimum_eV": 0.0, "height_A": 1.68, "nearest_neighbours_A": {"Mo": [2.66, 2.66, 2.66]}}, {"hop": "climbed", "top_eV": 1.73, "images_height_A": [1.68, 1.3, 1.12, 1.26, 1.24, 1.19, 1.1, 0.87, 0.84, 0.82], "images_eV": [0.0, 0.66, 0.99, 1.22, 1.23, 1.56, 1.73, 1.39, 1.43, 1.27], "images_cell_moment_muB": [0.0, 0.0, 0.0, 0.0, 0.0, 0.0, 0.0, 0.0, 0.0, 0.0]}, {"minimum_eV": 1.27, "height_A": 0.82, "nearest_neighbours_A": {"S": [2.25], "Mo": [2.69, 2.89, 2.89]}}, {"hop": "climbed", "top_eV": 1.96, "images_height_A": [0.82, 0.83, 0.86, 1.04, 0.89, 0.55, -0.27, -0.95, -0.96], "images_eV": [1.27, 1.41, 1.44, 1.73, 1.83, 1.96, 1.61, 1.4, 1.27], "images_cell_moment_muB": [0.0, 0.0, 0.0, 0.0, 0.0, 0.0, 0.0, 0.0, 0.0]}, {"minimum_eV": 1.27, "height_A": -0.96, "nearest_neighbours_A": {"S": [2.25], "Mo": [2.69, 2.89, 2.9]}}, {"hop": "climbed", "top_eV": 1.61, "images_height_A": [-0.96, -1.31, -1.39, -1.46, -1.51, -1.75], "images_eV": [1.27, 1.49, 1.61, 0.99, 0.83, 0.0], "images_cell_moment_muB": [0.0, 0.0, 0.0, 0.0, 0.0, 0.0]}, {"minimum_eV": 0.0, "height_A": -1.75, "nearest_neighbours_A": {"Mo": [2.66, 2.66, 2.66]}}, {"hop": "climbed", "top_eV": 1.71, "images_height_A": [-1.75, -1.51, -1.51, -1.71, -2.17, -2.61, -2.7], "images_eV": [0.0, 0.81, 1.13, 1.34, 1.44, 1.71, 1.6], "images_cell_moment_muB": [0.0, 2.0, 2.0, 2.0, 2.0, 2.0, 2.0]}, {"minimum_eV": 1.6, "height_A": -2.7, "nearest_neighbours_A": {"S": [2.34, 2.51, 2.53], "Mo": [2.62]}}, {"hop": "climbed", "top_eV": 1.71, "images_height_A": [-2.7, -2.7, -2.61, -2.44, -2.18], "images_eV": [1.6, 1.66, 1.71, 1.6, 1.44], "images_cell_moment_muB": [2.0, 2.0, 2.0, 2.0, 2.0]}, {"minimum_eV": 1.44, "height_A": -2.18, "nearest_neighbours_A": {"S": [2.29, 2.37, 2.37], "Mo": [2.85, 2.85, 3.09]}}], "crosses_this_far_from_the_axis_A": 1.5}, "structures": {"about": "Cartesian positions in Å, from r²SCAN+rVV10, of the guest and of 24 of the sheet's atoms about its way.", "cell": [[15.132, 8.737, 0.0], [-15.132, 8.737, 0.0], [0.0, 0.0, 17.0]], "empty": ["Mo 3.39 -1.95 -0.01", "Mo 1.92 1.11 -0.10", "S 3.41 0.02 1.49", "S 3.48 -0.01 -1.54", "Mo -1.92 1.11 -0.10", "S 0.00 0.00 -0.84", "Mo -3.39 3.94 0.00", "S -1.72 2.94 1.49", "S -1.73 3.02 -1.54", "Mo 0.00 3.91 -0.01", "S 1.72 2.94 1.49", "S 1.73 3.02 -1.54", "S 0.00 5.83 1.49", "S 0.00 5.84 -1.50", "Mo 3.39 3.94 0.00", "Mo -3.39 -1.95 -0.01", "S -1.69 -2.96 1.49", "S -1.75 -3.01 -1.54", "Mo 0.00 -2.22 -0.10", "S 1.69 -2.96 1.49", "S 1.75 -3.01 -1.54", "Mo -5.11 0.97 -0.01", "S -3.41 0.02 1.48", "S -3.48 -0.01 -1.54"], "landing_from_above": ["Pd 0.00 0.00 1.73", "Mo 3.35 -1.93 -0.01", "Mo 1.73 1.00 -0.03", "S 3.33 0.00 1.49", "S 3.38 0.01 -1.53", "Mo -1.73 1.00 -0.03", "S 0.00 0.00 -1.44", "Mo -3.37 3.89 0.00", "S -1.67 2.88 1.49", "S -1.70 2.92 -1.53", "Mo 0.00 3.86 -0.01", "S 1.66 2.88 1.49", "S 1.70 2.92 -1.53", "S 0.00 5.81 1.49", "S 0.00 5.82 -1.50", "Mo 3.37 3.89 0.00", "Mo -3.35 -1.93 -0.01", "S -1.67 -2.88 1.49", "S -1.68 -2.93 -1.53", "Mo 0.00 -1.99 -0.03", "S 1.67 -2.88 1.49", "S 1.68 -2.93 -1.53", "Mo -5.05 0.97 0.00", "S -3.33 0.00 1.49", "S -3.38 0.01 -1.53"], "landing_from_below": ["Pd 0.00 1.65 -2.16", "Mo 3.38 -1.97 0.00", "Mo 1.95 1.13 -0.15", "S 3.39 0.03 1.47", "S 3.50 -0.03 -1.56", "Mo -1.95 1.13 -0.15", "S 0.00 -0.10 -0.69", "Mo -3.43 3.98 0.00", "S -1.72 2.96 1.43", "S -1.83 3.07 -1.62", "Mo 0.00 3.94 -0.08", "S 1.72 2.96 1.43", "S 1.83 3.07 -1.62", "S 0.00 5.83 1.45", "S 0.00 5.88 -1.54", "Mo 3.43 3.98 0.00", "Mo -3.38 -1.97 0.00", "S -1.71 -3.01 1.52", "S -1.77 -3.04 -1.54", "Mo 0.00 -2.35 -0.06", "S 1.71 -3.01 1.52", "S 1.77 -3.04 -1.54", "Mo -5.11 0.97 -0.01", "S -3.39 0.03 1.47", "S -3.50 -0.03 -1.56"], "top_of_the_path": ["Pd -0.52 1.58 0.58", "Mo 3.49 -2.02 -0.02", "Mo 2.05 0.84 0.13", "S 3.64 -0.12 1.57", "S 3.49 -0.09 -1.52", "Mo -3.05 1.74 0.01", "S 0.38 -0.30 1.43", "Mo -3.34 4.30 -0.05", "S -1.78 3.34 1.56", "S -1.71 3.18 -1.49", "Mo 0.03 4.15 0.01", "S 1.69 2.96 1.53", "S 1.68 2.83 -1.42", "S 0.02 6.04 1.48", "S 0.03 5.97 -1.56", "Mo 3.36 3.86 -0.02", "Mo -3.48 -2.04 -0.02", "S -1.72 -2.94 1.49", "S -1.62 -2.87 -1.48", "Mo 0.19 -2.21 0.09", "S 1.86 -3.09 1.53", "S 1.80 -2.96 -1.53", "Mo -5.40 0.70 -0.05", "S -3.65 -0.10 1.50", "S -3.58 -0.08 -1.52"]}, "run_times": ["relaxation with r²SCAN+rVV10 in our DFT code (3 atoms): 6 s on 8 vCPUs (AMD EPYC).", "starting structures, relaxed by the learned potential PET-MAD-S 1.6 (80 atoms): 43 s on 4 vCPUs (AMD EPYC).", "r²SCAN+rVV10 relaxations in our DFT code, with searches for lower electronic states, 25 runs (80 to 81 atoms): 163 to 1,570 s each on 16 vCPUs (AMD EPYC, Intel Xeon).", "a search for resting places and paths, by the learned potential PET-MAD-S 1.6 (81 atoms): 1,119 s on 8 vCPUs (Intel Xeon).", "r²SCAN+rVV10 climbing elastic band in our DFT code, with a search for lower electronic states at its top, 6 runs (81 atoms): 640 to 5,213 s each on 16 vCPUs (AMD EPYC, AMD EPYC 9755, Intel Xeon).", "single points in our DFT code, with searches for lower electronic states, by r²SCAN+rVV10, rev-vdW-DF2, RPBE, 5 runs (1 to 81 atoms): 143 to 1,488 s each on 16 vCPUs (AMD EPYC, Intel Xeon).", "HSE06+rVV10 single point in our DFT code, started from r²SCAN+rVV10's, with searches for lower electronic states, 3 runs (81 atoms): 41 to 53 s each on one H100.", "single points in our DFT code, with searches for lower electronic states, by r²SCAN+rVV10 (80 atoms): 254 s on 16 vCPUs (AMD EPYC).", "HSE06+rVV10 single point in our DFT code, started from r²SCAN+rVV10's, with searches for lower electronic states, 2 runs (1 to 80 atoms): 25 to 38 s each on one H200.", "r²SCAN+rVV10 relaxation of the solid metal in our DFT code (1 atoms): 8 s on 8 vCPUs (AMD EPYC)."]}